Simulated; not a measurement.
{"formula": "Rb2ZnF6", "space_group": "Fm-3m", "property": "relaxed structure and formation energy", "method": {"name": "r²SCAN", "program": "dft", "known_error": "On oxides and halides in our tests, it missed measured formation enthalpies by 0.07 eV per atom and volumes by 1% on average. Its competing phases and elements may have used any of our builds. Put on one zero, their energies agreed within 0.13 meV per atom in nine of ten, but about one magnetic run in fifty ended in another state."}, "notes": ["A learned potential took the relaxation's first steps, and DFT finished it. No distortion of lower symmetry was looked for, except any that an order of spins or orbitals brings, so the crystal may be unstable against one.", "The hull is built from a list of measured and predicted phases of these elements, in the same method. Most of those were relaxed by a learned potential and then loosely by DFT, which in a few left the potential's cell as it was.", "The formation energy is relative to bcc Rb, hcp Zn and F₂ molecules.", "Our list of phases has no other structure of this formula, so none was compared.", "Its gap is called direct or indirect in the zone of the magnetic cell, which is twice as large as the crystal's primitive cell and folds its bands.", "r²SCAN can choose the wrong magnetic order, or give one to a crystal that really has none."], "values": {"formation_energy_eV_per_atom": -2.258, "energy_above_hull_meV_per_atom": 10, "cohesive_energy_eV_per_atom": 3.17, "band_gap_eV": 0.96, "gap_is_direct": false, "least_direct_gap_eV": 1.05, "density_g_per_cm3": 3.83, "volume_Å3_per_atom": 16.89, "magnetic_order": "antiferromagnetic", "kind_of_order_is_decided_in_this_method": true, "net_moment_μB_per_formula_unit": 0.0, "dimensions_of_bonding": 3, "is_polar": false, "nearest_neighbours_Å": {"Zn–F": 1.87, "Rb–F": 3.01}, "neighbours": {"Rb": "12 F at 3.01 Å [RbF₁₂ cuboctahedron]", "Zn": "6 F at 1.87 Å [ZnF₆ octahedron]", "F": "1 Zn at 1.87 Å and 4 Rb at 3.01 Å"}, "shortest_distances_of_other_pairs_Å": {"Rb–Zn": 3.67}, "lowest_mixture_of_other_formulas": [{"formula": "Rb2ZnF5", "space_group": "P4/mmm", "share_of_atoms": 0.889, "formation_energy_eV_per_atom": -2.545, "structure_is_from": "Alexandria"}, {"formula": "F2", "space_group": "C2/c", "share_of_atoms": 0.111, "formation_energy_eV_per_atom": -0.048, "structure_is_from": "the Materials Project"}], "energy_above_that_mixture_meV_per_atom": 10}, "structure": {"cell": {"a": 8.472}, "sites": [["Rb", "8c", 0.25, 0.25, 0.25], ["Zn", "4a", 0, 0, 0], ["F", "24e", 0.221, 0, 0]], "relaxed_in": "r²SCAN", "before_relaxation": {"source": "a calculated one from the Alexandria database", "space_group": "Fm-3m", "cell": {"a": 8.673}, "sites": [["Rb", "8c", 0.25, 0.25, 0.25], ["Zn", "4a", 0, 0, 0], ["F", "24e", 0.2215, 0, 0]]}}, "notes_on_the_results": {"notes": ["The relaxed crystal is itself among the listed phases, one from Alexandria.", "At its size, the gap in r²SCAN is typically 20 to 40% too narrow, by our tests, and can be under half the real one."]}, "run_times": {"relaxation_and_ground_state": ["The learned potential PET-MAD, first guess at the structure, which DFT may not use (9 atoms): 11 s on 4 vCPUs (Intel Xeon).", "r²SCAN single point, 9 runs: from 5 s (9 atoms, 5×5×5 k-mesh, light settings) to 18 s (9 atoms, 432 k-points, spin-polarised) on 4 vCPUs (Intel Xeon), summing to 1.7 min.", "r²SCAN single point (18 atoms, 216 k-points, spin-polarised): 14 s on 16 vCPUs (Intel Xeon).", "r²SCAN relaxation (9 atoms, 5×5×5 k-mesh, spin-polarised, 5 steps): 12 s on 4 vCPUs (Intel Xeon).", "r²SCAN single point with band energies, 2 runs (18 atoms, 216 k-points, spin-polarised): 14 s (bands at 21 k-points) and 25 s (bands at 67 k-points) on 16 vCPUs (Intel Xeon).", "Together these used 22 vCPU-minutes."]}}